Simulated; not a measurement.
{"material": "ScNi₂Ga on 6H-SiC(0001)", "family": "contacts to silicon carbide", "design": {"semiconductor": "6H-SiC", "face": "(0001)", "contact": "ScNi2Ga"}, "name": "ScNi₂Ga on 6H-SiC(0001)", "semiconductor": "6H-SiC", "semiconductor_face": "(0001)", "contact": "ScNi2Ga", "contact_structure": "relaxed from COD 1523490", "contact_space_group": "Fm-3m", "spin": "none, so any magnetic order is left out", "terminating_element": null, "segregated_element": null, "method": "Periodic cells of alternating semiconductor and contact, each with two interfaces and its own orientation of the contact, which takes the strain. The learned potential PET-MAD chose each cell's endings and arrangement. Our DFT code then relaxed all but the semiconductor's middle in r²SCAN (PAW, 480 eV). A barrier joins r²SCAN's Fermi level to the bulk's HSE06 band edges through the electrostatic potential in that middle, with spin–orbit coupling in the valence edge. It is the named face's, and the interface energy is the mean of that face's and the opposite one's. The interface energy is against the bulk semiconductor and the strained contact, whose strain energy is the learned potential's, at the chemical potentials given, which are in the middle of any range that is left free, and against the pure element for any added atoms. That with no reservoir has each cell at the potentials that favour it least, of those that the two crystals allow. A relaxation has settled once its forces are under 0.12 eV/Å and the next step promises under 0.03 eV, or once they are under 0.35 eV/Å and two steps have gained under 0.03 eV.", "check_against_measurements": {"summary": "This method failed its comparison with measurements on such contacts. Against 8 published barriers of cleanly laid or reacted contacts on bare 6H-SiC, it was 0.39 eV off (root mean square), and 0.18 eV too high on average. Seven more, on oxygen-covered 3C-SiC, were 0.71 eV too low. Over all 15, the difference between two contacts was 0.51 eV off, which is worse than the 0.41 eV of predicting none, and had the right sign in only 12 of 23 pairs that differ by 0.2 eV or more. Most compounds, and interface energies, are unchecked. The calculated gaps are 0.11 to 0.14 eV under the measured ones in Hara's thesis (Kyoto University). So these values are this method's, and aren't known to be a real contact's.", "properties": {}}, "notes": ["with one cell, the barrier is that of the arrangement found, and another search could give a different one", "on this polar face the barrier is rough, as the potential's slope in the semiconductor's middle is followed in a straight line to the face", "every interface is clean and at 0 K; the search lets the outer 3 to 4 Å of each crystal mix, which for a reactive metal can take up most or all of the contact, as that may be only 11 Å thick", "the search is short and can miss the lowest arrangement, and the barriers have no image lowering or band bending", "the k-mesh is shifted to leave out the zone's centre, so states at a band's very edge aren't sampled; a negative barrier means that the Fermi level lies in the band, and its size is rough", "VASP supplied the band edges' small steps from the k-mesh to the true extrema, and the spin–orbit shift", "the search could add or remove outer atoms, so the element that meets the contact needn't be the one that usually ends this face"], "electron_barrier_eV": 0.87, "hole_barrier_eV": 2.03, "hse06_band_gap_eV": 2.91, "interface_energy_J_per_m2": 1.15, "interface_energy_with_no_reservoir_J_per_m2": 1.68, "values_are": "means over the cells", "cells_without_a_result": 0, "barrier_standard_error_eV": 0.27, "barrier_standard_error_is": "from the 0.27 eV by which such a contact's cells usually scatter", "chemical_potentials_against_the_elements_eV": {"Si": -0.36, "C": -0.36, "Sc": -0.76, "Ni": -0.38, "Ga": -0.76}, "cells": [{"contact_face": "(111)", "contact_strains_percent": [-3.9, -3.9], "area_angstrom2": 57.4, "formula": "C64Ga16Ni31Sc18Si63", "electron_barrier_eV": 0.87, "hole_barrier_eV": 2.03, "interface_energy_J_per_m2": 1.15, "rough_electron_barrier_at_the_opposite_face_eV": 0.75, "k_mesh": [4, 4, 1], "largest_force_eV_per_angstrom": 0.082, "relaxation_settled": true, "thickest_mixed_layer_angstrom": 0.4, "contact_atoms": 65, "contact_atoms_over_3.6_angstrom_from_the_semiconductors": 44, "structure_from_the_learned_potential": {"lattice_angstrom": [[-1.538, 7.993, 0.0], [-6.153, -5.329, 0.0], [1.604, 5.293, 38.533]], "species": ["Ga", "Ga", "Ga", "Ga", "Ni", "Ni", "Ni", "Ni", "Ni", "Ni", "Ni", "Ni", "Sc", "Sc", "Sc", "Sc", "Sc", "Sc", "C", "C", "C", "C", "C", "C", "C", "Si", "Si", "Si", "Si", "Si", "Si", "Si", "C", "C", "C", "C", "C", "C", "C", "Si", "Si", "Si", "Si", "Si", "Si", "Si", "C", "C", "C", "C", "C", "C", "C", "Si", "Si", "Si", "Si", "Si", "Si", "Si", "C", "C", "C", "C", "C", "C", "C", "Si", "Si", "Si", "Si", "Si", "Si", "Si", "C", "C", "C", "C", "C", "C", "C", "Si", "Si", "Si", "Si", "Si", "Si", "Si", "C", "C", "C", "C", "C", "C", "C", "Si", "Si", "Si", "Si", "Si", "Si", "Si", "C", "C", "C", "C", "C", "C", "C", "Si", "Si", "Si", "Si", "Si", "Si", "Si", "C", "C", "C", "C", "C", "C", "C", "Si", "Si", "Si", "Si", "Si", "Si", "Si", "C", "C", "C", "C", "C", "C", "C", "Si", "Si", "Si", "Si", "Si", "Si", "Si", "Ni", "Ni", "Ni", "Ni", "C", "Ni", "Ni", "Ni", "Ga", "Ga", "Ga", "Ga", "Sc", "Sc", "Sc", "Sc", "Ni", "Ni", "Ni", "Ni", "Ga", "Ga", "Ga", "Ga", "Ni", "Ni", "Ni", "Ni", "Sc", "Sc", "Sc", "Sc", "Ni", "Ni", "Ni", "Ni", "Ga", "Ga", "Ga", "Ga", "Ni", "Ni", "Ni", "Ni", "Sc", "Sc", "Sc", "Sc"], "cartesian_positions_angstrom": [[-0.895, 2.183, -14.955], [-3.941, -0.331, -14.897], [-4.595, 3.577, -14.889], [-1.604, 6.248, -14.61], [-6.224, -0.97, -14.382], [-6.894, 3.22, -14.348], [-2.476, -2.136, -14.312], [-3.136, 1.8, -14.052], [-1.549, 0.034, -13.904], [-2.386, 4.049, -13.891], [-5.476, 1.344, -13.881], [-4.699, -2.613, -13.683], [-1.397, 2.585, -12.153], [-3.196, -0.073, -12.106], [-7.59, 2.68, -12.025], [-6.181, -0.108, -12.026], [-4.611, 2.798, -12.096], [-3.149, 5.4, -12.001], [-1.522, 0.898, -10.438], [-1.538, 6.215, -10.422], [-4.614, 0.869, -10.435], [-3.096, 3.561, -10.43], [-6.145, 3.522, -10.4], [-6.186, -1.77, -10.398], [-3.056, -1.754, -10.391], [-6.116, -3.53, -9.762], [-4.617, -0.935, -9.757], [-3.073, 1.776, -9.769], [-4.658, 4.463, -9.75], [-6.136, 1.757, -9.724], [-1.563, 4.429, -9.724], [-1.532, -0.863, -9.721], [-6.152, -3.554, -7.877], [-3.078, 1.775, -7.885], [-4.619, -0.89, -7.874], [-4.617, 4.442, -7.871], [-6.152, 1.764, -7.858], [-1.55, 4.444, -7.857], [-1.53, -0.88, -7.856], [-4.613, 2.664, -7.234], [-3.081, 0.001, -7.235], [-6.148, -5.325, -7.225], [-1.54, 2.66, -7.235], [-3.083, 5.332, -7.224], [-4.617, -2.665, -7.228], [-6.155, -0.007, -7.224], [-4.617, -2.664, -5.346], [-6.155, -0.003, -5.345], [-3.08, -0.0, -5.351], [-4.615, 2.665, -5.351], [0.002, 0.002, -5.345], [-1.539, 2.663, -5.351], [-3.08, 5.33, -5.344], [-6.154, -3.552, -4.714], [-1.54, 4.44, -4.715], [-4.616, -0.889, -4.714], [-6.153, 1.776, -4.715], [-1.539, -0.886, -4.716], [-3.077, 1.776, -4.716], [-4.616, 4.441, -4.714], [-6.153, -3.553, -2.831], [-1.538, 4.441, -2.831], [-4.615, -0.888, -2.831], [-6.153, 1.776, -2.831], [-1.538, -0.888, -2.831], [-3.077, 1.776, -2.831], [-4.615, 4.441, -2.831], [-1.538, 0.888, -2.204], [-3.077, 3.553, -2.204], [-6.153, -1.776, -2.204], [-1.538, 6.217, -2.204], [-3.077, -1.776, -2.204], [-4.615, 0.888, -2.204], [-6.153, 3.553, -2.204], [-1.538, 0.888, -0.317], [-3.077, 3.553, -0.317], [-6.153, -1.776, -0.317], [-1.538, 6.217, -0.317], [-3.077, -1.776, -0.317], [-4.615, 0.888, -0.317], [-6.153, 3.553, -0.317], [-4.615, -2.664, 0.314], [-6.153, 0.0, 0.314], [-3.077, 0.0, 0.314], [-4.615, 2.664, 0.314], [0.0, 0.0, 0.314], [-1.538, 2.664, 0.314], [-3.077, 5.329, 0.314], [-4.615, -2.664, 2.206], [-6.153, 0.0, 2.206], [-3.077, 0.0, 2.206], [-4.615, 2.664, 2.206], [0.0, 0.0, 2.206], [-1.538, 2.664, 2.206], [-3.077, 5.329, 2.206], [-1.538, 0.888, 2.831], [-3.077, 3.553, 2.831], [-6.153, -1.776, 2.831], [-1.538, 6.217, 2.831], [-3.077, -1.776, 2.831], [-4.615, 0.888, 2.831], [-6.153, 3.553, 2.831], [-1.538, 0.889, 4.726], [-3.077, 3.55, 4.719], [-6.151, -1.778, 4.725], [-1.541, 6.217, 4.725], [-3.074, -1.776, 4.719], [-4.615, 0.891, 4.724], [-6.155, 3.554, 4.719], [-6.153, -3.556, 5.353], [-1.54, 4.436, 5.341], [-4.609, -0.887, 5.342], [-6.158, 1.78, 5.342], [-1.541, -0.886, 5.353], [-3.075, 1.777, 5.353], [-4.615, 4.44, 5.339], [-4.614, 4.443, 7.223], [-6.162, 1.783, 7.233], [-1.539, 4.433, 7.233], [-4.606, -0.882, 7.233], [-1.549, -0.884, 7.256], [-3.07, 1.788, 7.256], [-6.15, -3.561, 7.255], [-6.153, 0.002, 7.819], [-3.082, 5.323, 7.859], [-4.62, 2.675, 7.859], [-4.606, -2.664, 7.858], [-3.082, 0.019, 7.886], [-1.522, 2.663, 7.886], [-1.55, 7.983, 7.887], [-6.155, 0.001, 9.685], [-4.582, -2.662, 9.744], [-3.094, 5.299, 9.747], [-4.636, 2.696, 9.746], [-3.086, 0.033, 9.816], [-1.509, 2.656, 9.817], [-1.565, 7.971, 9.82], [-1.539, 4.473, 10.344], [-4.642, -0.903, 10.342], [-6.127, 1.761, 10.346], [-6.06, -3.58, 10.445], [-1.612, -0.954, 10.446], [-3.1, 1.874, 10.445], [-4.617, 4.442, 10.44], [-6.15, -0.001, 11.878], [-0.946, 2.988, 12.014], [-1.554, 7.313, 12.02], [-3.65, 0.358, 12.014], [-4.624, 4.442, 12.294], [-2.327, -1.617, 12.624], [-3.313, 2.827, 12.626], [-5.135, -3.871, 12.629], [-5.471, 2.037, 13.085], [-4.73, -1.612, 13.08], [-2.099, 4.908, 13.091], [-1.532, 0.885, 13.088], [-4.613, 4.439, 14.517], [-3.8, 0.467, 14.642], [-1.574, 7.132, 14.664], [-0.764, 3.057, 14.648], [-4.612, -1.777, 15.708], [-1.535, 0.887, 15.818], [-5.38, 2.216, 15.735], [-2.3, 4.882, 15.738], [-5.384, -4.009, 16.551], [-2.297, -1.334, 16.545], [-6.157, 0.002, 16.518], [-3.072, 2.664, 16.531], [-1.532, 7.099, 17.312], [-4.613, 4.438, 17.104], [-0.764, 3.11, 17.252], [-3.848, 0.442, 17.234], [-2.34, 4.86, 18.346], [-5.348, 2.245, 18.344], [-1.553, 0.897, 18.383], [-4.589, -1.795, 18.295], [-5.384, -4.012, 19.45], [-2.294, -1.332, 19.471], [-6.159, 0.004, 19.377], [-3.073, 2.66, 19.608], [-1.527, 7.097, 20.191], [-4.609, 4.432, 20.16], [-0.768, 3.11, 20.121], [-3.855, 0.446, 20.136], [-2.308, 4.884, 20.963], [-5.382, 2.215, 20.97], [-1.536, 0.889, 20.984], [-4.612, -1.779, 20.807], [-3.06, 2.665, 22.203], [-6.114, -0.095, 22.036], [-2.393, -1.324, 22.069], [-5.348, -3.913, 22.058]]}, "structure_relaxed_in_r2scan": {"lattice_angstrom": [[-1.538, 7.993, 0.0], [-6.153, -5.329, 0.0], [1.594, 5.31, 38.629]], "species": ["Ga", "Ga", "Ga", "Ga", "Ni", "Ni", "Ni", "Ni", "Ni", "Ni", "Ni", "Ni", "Sc", "Sc", "Sc", "Sc", "Sc", "Sc", "C", "C", "C", "C", "C", "C", "C", "Si", "Si", "Si", "Si", "Si", "Si", "Si", "C", "C", "C", "C", "C", "C", "C", "Si", "Si", "Si", "Si", "Si", "Si", "Si", "C", "C", "C", "C", "C", "C", "C", "Si", "Si", "Si", "Si", "Si", "Si", "Si", "C", "C", "C", "C", "C", "C", "C", "Si", "Si", "Si", "Si", "Si", "Si", "Si", "C", "C", "C", "C", "C", "C", "C", "Si", "Si", "Si", "Si", "Si", "Si", "Si", "C", "C", "C", "C", "C", "C", "C", "Si", "Si", "Si", "Si", "Si", "Si", "Si", "C", "C", "C", "C", "C", "C", "C", "Si", "Si", "Si", "Si", "Si", "Si", "Si", "C", "C", "C", "C", "C", "C", "C", "Si", "Si", "Si", "Si", "Si", "Si", "Si", "C", "C", "C", "C", "C", "C", "C", "Si", "Si", "Si", "Si", "Si", "Si", "Si", "Ni", "Ni", "Ni", "Ni", "C", "Ni", "Ni", "Ni", "Ga", "Ga", "Ga", "Ga", "Sc", "Sc", "Sc", "Sc", "Ni", "Ni", "Ni", "Ni", "Ga", "Ga", "Ga", "Ga", "Ni", "Ni", "Ni", "Ni", "Sc", "Sc", "Sc", "Sc", "Ni", "Ni", "Ni", "Ni", "Ga", "Ga", "Ga", "Ga", "Ni", "Ni", "Ni", "Ni", "Sc", "Sc", "Sc", "Sc"], "cartesian_positions_angstrom": [[-0.885, 2.162, -14.949], [-3.922, -0.329, -14.907], [-4.567, 3.557, -14.896], [-1.588, 6.251, -14.581], [-6.212, -0.973, -14.489], [-6.872, 3.203, -14.454], [-2.455, -2.155, -14.417], [-3.124, 1.797, -14.105], [-1.54, 0.016, -13.906], [-2.357, 4.056, -13.881], [-5.462, 1.326, -13.879], [-4.682, -2.618, -13.69], [-1.407, 2.589, -12.154], [-3.208, -0.08, -12.126], [-7.589, 2.701, -12.068], [-6.181, -0.115, -12.063], [-4.618, 2.796, -12.106], [-3.165, 5.405, -12.033], [-1.532, 0.902, -10.429], [-1.543, 6.218, -10.434], [-4.616, 0.878, -10.424], [-3.095, 3.56, -10.42], [-6.147, 3.53, -10.399], [-6.183, -1.772, -10.401], [-3.066, -1.752, -10.394], [-6.122, -3.534, -9.765], [-4.623, -0.925, -9.76], [-3.077, 1.778, -9.77], [-4.653, 4.463, -9.757], [-6.143, 1.764, -9.742], [-1.56, 4.432, -9.742], [-1.538, -0.863, -9.742], [-6.153, -3.554, -7.873], [-3.079, 1.777, -7.879], [-4.62, -0.889, -7.87], [-4.618, 4.445, -7.869], [-6.155, 1.767, -7.86], [-1.55, 4.445, -7.86], [-1.532, -0.881, -7.861], [-4.615, 2.666, -7.24], [-3.081, 0.002, -7.24], [-6.151, -5.326, -7.231], [-1.54, 2.662, -7.24], [-3.083, 5.332, -7.231], [-4.618, -2.664, -7.233], [-6.156, -0.005, -7.231], [-4.616, -2.664, -5.343], [-6.155, -0.002, -5.342], [-3.078, 0.0, -5.346], [-4.615, 2.664, -5.347], [0.002, 0.001, -5.341], [-1.54, 2.664, -5.347], [-3.079, 5.331, -5.341], [-6.155, -3.552, -4.717], [-1.54, 4.441, -4.717], [-4.616, -0.888, -4.717], [-6.153, 1.776, -4.717], [-1.539, -0.886, -4.717], [-3.078, 1.776, -4.718], [-4.616, 4.44, -4.717], [-6.153, -3.553, -2.831], [-1.538, 4.441, -2.831], [-4.615, -0.888, -2.831], [-6.153, 1.776, -2.831], [-1.538, -0.888, -2.831], [-3.077, 1.776, -2.831], [-4.615, 4.441, -2.831], [-1.538, 0.888, -2.204], [-3.077, 3.553, -2.204], [-6.153, -1.776, -2.204], [-1.538, 6.217, -2.204], [-3.077, -1.776, -2.204], [-4.615, 0.888, -2.204], [-6.153, 3.553, -2.204], [-1.538, 0.888, -0.317], [-3.077, 3.553, -0.317], [-6.153, -1.776, -0.317], [-1.538, 6.217, -0.317], [-3.077, -1.776, -0.317], [-4.615, 0.888, -0.317], [-6.153, 3.553, -0.317], [-4.615, -2.664, 0.314], [-6.153, 0.0, 0.314], [-3.077, 0.0, 0.314], [-4.615, 2.664, 0.314], [0.0, 0.0, 0.314], [-1.538, 2.664, 0.314], [-3.077, 5.329, 0.314], [-4.615, -2.664, 2.206], [-6.153, 0.0, 2.206], [-3.077, 0.0, 2.206], [-4.615, 2.664, 2.206], [0.0, 0.0, 2.206], [-1.538, 2.664, 2.206], [-3.077, 5.329, 2.206], [-1.538, 0.888, 2.831], [-3.077, 3.553, 2.831], [-6.153, -1.776, 2.831], [-1.538, 6.217, 2.831], [-3.077, -1.776, 2.831], [-4.615, 0.888, 2.831], [-6.153, 3.553, 2.831], [-1.539, 0.889, 4.722], [-3.076, 3.552, 4.714], [-6.152, -1.778, 4.72], [-1.541, 6.217, 4.72], [-3.076, -1.775, 4.714], [-4.614, 0.892, 4.72], [-6.154, 3.554, 4.714], [-6.152, -3.556, 5.348], [-1.539, 4.437, 5.339], [-4.61, -0.886, 5.339], [-6.157, 1.78, 5.339], [-1.542, -0.887, 5.348], [-3.074, 1.78, 5.348], [-4.614, 4.442, 5.333], [-4.614, 4.442, 7.21], [-6.16, 1.781, 7.224], [-1.538, 4.435, 7.225], [-4.608, -0.882, 7.225], [-1.547, -0.889, 7.245], [-3.073, 1.787, 7.244], [-6.148, -3.559, 7.244], [-6.154, 0.002, 7.817], [-3.083, 5.319, 7.858], [-4.622, 2.676, 7.855], [-4.602, -2.664, 7.853], [-3.08, 0.017, 7.877], [-1.522, 2.663, 7.877], [-1.549, 7.982, 7.878], [-6.154, 0.003, 9.685], [-4.581, -2.657, 9.734], [-3.089, 5.299, 9.744], [-4.637, 2.691, 9.737], [-3.073, 0.029, 9.791], [-1.516, 2.654, 9.792], [-1.561, 7.982, 9.797], [-1.536, 4.457, 10.344], [-4.626, -0.893, 10.334], [-6.142, 1.771, 10.346], [-6.071, -3.565, 10.435], [-1.595, -0.948, 10.447], [-3.103, 1.86, 10.441], [-4.618, 4.439, 10.446], [-6.14, -0.007, 11.863], [-0.921, 3.003, 12.068], [-1.546, 7.231, 12.095], [-3.689, 0.362, 12.058], [-4.635, 4.418, 12.302], [-2.306, -1.537, 12.609], [-3.256, 2.764, 12.605], [-5.214, -3.904, 12.593], [-5.459, 2.06, 13.086], [-4.716, -1.642, 13.064], [-2.12, 4.905, 13.09], [-1.531, 0.868, 13.086], [-4.614, 4.438, 14.488], [-3.811, 0.45, 14.631], [-1.576, 7.12, 14.696], [-0.75, 3.052, 14.645], [-4.598, -1.779, 15.724], [-1.536, 0.879, 15.855], [-5.394, 2.216, 15.76], [-2.298, 4.866, 15.768], [-5.391, -4.019, 16.593], [-2.28, -1.328, 16.6], [-6.162, 0.01, 16.573], [-3.074, 2.656, 16.521], [-1.523, 7.097, 17.375], [-4.613, 4.444, 16.99], [-0.76, 3.115, 17.215], [-3.857, 0.442, 17.175], [-2.393, 4.811, 18.393], [-5.293, 2.288, 18.386], [-1.586, 0.933, 18.444], [-4.563, -1.823, 18.31], [-5.395, -4.02, 19.556], [-2.278, -1.327, 19.6], [-6.16, 0.007, 19.394], [-3.075, 2.661, 19.821], [-1.518, 7.094, 20.22], [-4.616, 4.447, 20.244], [-0.762, 3.127, 20.178], [-3.862, 0.443, 20.188], [-2.312, 4.896, 21.002], [-5.379, 2.225, 21.009], [-1.53, 0.902, 21.028], [-4.618, -1.766, 20.796], [-3.048, 2.673, 22.349], [-6.122, -0.089, 22.104], [-2.404, -1.306, 22.158], [-5.341, -3.904, 22.148]]}}], "notes_on_the_results": {"notes": ["the search could add or remove atoms at the chemical potentials given, as if from a reservoir, and the interface energy includes what that gained; had the two crystals been their only source, with pure elements left over, the same cells would give 1.68 J/m², or less if those elements reacted in turn"]}, "run_times": ["structure search with the learned potential PET-MAD (192 atoms): 865 s on 16 vCPUs (AMD EPYC).", "r²SCAN relaxation in our DFT code (192 atoms): 181 s on 16 vCPUs (AMD EPYC).", "r²SCAN single point in our DFT code (192 atoms): 1,415 s on 16 vCPUs (Intel Xeon)."]}